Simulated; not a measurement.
{"formula": "ScPd6In8", "space_group": "R-3", "property": "Bader charges", "method": {"name": "r²SCAN, with Bader's analysis of the density", "program": "our DFT code", "known_error": "In our tests on over 100 crystals, our DFT code's and VASP's mean charges of an element differed by 0.01 e in the median, and by about 0.3 e at most, in perchlorates, where our DFT code's match a calculation with all the electrons."}, "notes": ["Sites are numbered by element in the order of the structure's list, and are given only where an element's atoms differ by 0.05 e or more.", "A Bader charge is not an oxidation state: in a salt it's usually smaller, and in an alloy it also counts how the atoms share the space.", "Our own script averages the atoms' charges, and gives any maximum of the density on a bond between two like atoms of a non-metal or metalloid to those atoms.", "Electrons between the atoms, as in an electride, count as an atom's unless the density has a maximum there."], "values": {"mean_charges_e": {"Sc": 1.64, "Pd": -0.85, "In": 0.43}, "charges_of_unlike_sites_e": {"In1": 0.57, "In2": 0.39}, "mean_basin_volumes_Å3": {"Sc": 11.3, "Pd": 20.7, "In": 20.6}}, "structure": {"cell": {"a": 7.914, "c": 16.581}, "sites": [["Sc", "3a", 0, 0, 0], ["Pd", "18f", 0.0001, 0.3324, 0.9506], ["In", "6c", 0, 0, 0.3328], ["In", "18f", 0.0028, 0.327, 0.1187]], "relaxed_in": "r²SCAN", "starting_structure": "a calculated one from the Alexandria database"}, "ground_state": {"method": "r²SCAN", "program": "our DFT code", "energy_above_hull_meV_per_atom": 5, "magnetic_order": "none"}, "run_times": {"this_property": ["Our DFT code, r²SCAN single point with Bader charges (15 atoms, 324 k-points): 17 s on 16 vCPUs (AMD EPYC)."]}}